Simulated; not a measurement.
{"formula": "YbMg2RuH8", "space_group": "P-3m1", "property": "Mössbauer parameters", "of": {"nucleus": "99Ru"}, "method": {"name": "r²SCAN", "program": "dft", "known_error": "In our tests its isomer shifts missed 11 measured ones by 0.06 mm/s on average, of a range of 1.9."}, "notes": ["The parameters are for atoms at rest. Velocities are for the γ ray of 89.4 keV. The coupling is eQVzz, for the excited level's tabulated quadrupole moment Q of +231 mb (Stone, IAEA, INDC(NDS)-0833, 2021).", "The isomer shift is against Ru metal, from the density at the nucleus by a straight line that is fitted to the measured shifts of 11 sites. Four of those are complex ions, which we calculated in salts of our own choice. We haven't compared this nucleus's calculated couplings with measured ones.", "Spin–orbit coupling is left out, which can move the gradients at and beside Yb. In our tests it moved some heavy elements' by next to nothing, and Bi's in Bi₂Se₃ by over half.", "The remaining notes are on the crystal's structure and ground state.", "r²SCAN binds trivalent Yb too weakly, by about 0.6 eV for each Yb atom beyond its usual error, and divalent YbCl₂ by 0.4, in our tests against measurement.", "r²SCAN puts ytterbium's filled 4f states too high, so the real gap may be much wider than r²SCAN's."], "structure": {"cell": {"a": 4.554, "c": 6.235}, "sites": [["Yb", "1a", 0, 0, 0], ["Mg", "2d", "1/3", "2/3", 0.3617], ["Ru", "1b", 0, 0, 0.5], ["H", "2d", "1/3", "2/3", 0.0576], ["H", "6i", 0.168, 0.832, 0.6655]], "relaxed_in": "r²SCAN", "starting_structure": "a calculated one from the Alexandria database"}, "values": {"sites": {"Ru": {"isomer_shift_mm_per_s": -0.08, "quadrupole_coupling_mm_per_s": 0.07, "Vzz_1e21_V_per_m2": 0.93, "asymmetry": 0, "Vzz_axis": "along c"}}}, "ground_state": {"method": "r²SCAN", "program": "dft", "energy_above_hull_meV_per_atom": 25, "magnetic_order": "none"}, "notes_on_the_results": {"notes": ["By Löwdin's projections, Ru's d orbitals hold 7.80 electrons, and dxy + dx²−y² − (dxz + dyz)/2 − dz² is +0.14, with z along the axis of Vzz. These counts move charge from anions to cations, so they compare only between sites with like neighbours, and to about 0.03 electron. A positive imbalance makes Vzz more positive, but uneven p orbitals, which aren't counted, often outweigh it.", "The remaining notes are on the crystal's structure and ground state.", "Spin–orbit coupling takes the ground state's density of states at the Fermi level from 0.00 to 1.75 per eV per atom."]}, "run_times": {"this_property": ["r²SCAN single point with electric field gradients (12 atoms, 1,920 k-points): 34 s on 16 vCPUs (Intel Xeon).", "r²SCAN single point with electric field gradients (12 atoms, 972 k-points): 21 s on 4 vCPUs (AMD EPYC).", "r²SCAN single point (12 atoms, 972 k-points): 47 s on 4 vCPUs (Intel Xeon).", "Together these used 14 vCPU-minutes."]}}